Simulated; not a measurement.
{"formula": "Sn6SiO8", "space_group": "F-43m", "property": "point defect", "of": {"defect": "O vacancy", "site": ["O", "16e", 0.8964, 0.8964, 0.8964]}, "method": {"name": "HSE06 supercell at one k-point, with the atoms held where r²SCAN left them after a search in PBEsol, and corrected for its size", "program": "VASP 6.6.1, with our DFT code for the band gap and the permittivities, and pydefect 0.10.1 for the correction", "known_error": "Seven anion vacancies' levels were 0.5 eV from measured ones on average."}, "notes": ["Only the nearest neighbours are listed, so longer bonds may be left out.", "The remaining notes are on the crystal's structure and ground state.", "The gap in r²SCAN is typically 20 to 30% too narrow, by our tests."], "caution": "Some of these results are doubtful; see the notes after them.", "structure": {"cell": {"a": 10.358}, "sites": [["Sn", "24f", 0.2411, 0, 0], ["Si", "4c", 0.25, 0.25, 0.25], ["O", "16e", 0.1579, 0.1579, 0.1579], ["O", "16e", 0.8964, 0.8964, 0.8964]], "relaxed_in": "r²SCAN", "starting_structure": "a calculated one from the Open Quantum Materials Database"}, "values": {"host_band_gap_eV": 2.2, "stable_charges": [2, 1, 0, -2], "further_charges_may_be_stable": true, "transition_levels": [{"charges": "+2/+1", "above_valence_band_eV": 0.8, "below_conduction_band_eV": 1.41}, {"charges": "+1/0", "above_valence_band_eV": 0.86, "below_conduction_band_eV": 1.34}, {"charges": "0/-2", "above_valence_band_eV": 2.0, "below_conduction_band_eV": 0.2}]}, "ground_state": {"method": "r²SCAN", "program": "our DFT code", "energy_above_hull_meV_per_atom": 54, "magnetic_order": "none"}, "notes_on_the_results": {"notes": ["The perfect crystal gains by a distortion that a defect or a carrier set off in another calculation, so it is probably unstable at 0 K, and these numbers are for the undistorted form.", "Charges from +2 to −2 were calculated, in a supercell of 60 atoms whose images lie 10.4 Å apart. There, at one mean-value k-point, away from Γ, VASP relaxed 15 defect structures with PBEsol, and then, with r²SCAN, the best at each charge that the defect held. A relaxation stops, often at its first step in the second functional, once it is predicted to gain under 4 meV more in the first or 8 meV in the second, and that gain is counted. One that runs out of steps may have up to 50 meV left. The size correction (after Kumagai and Oba) uses a static permittivity of 14.3. Of two sites it is on the one that is lowest at a charge of +2, by 1.40 eV in PBEsol. Its other charges were started only there, and on another site its levels may differ.", "VASP then ran HSE06 on five of the defect's structures and on the perfect cell, with the atoms held. Those are the states that were stable in r²SCAN or might become so, and the hybrid hasn't tested any other charge. The valence-band top is the perfect cell's highest level, moved by r²SCAN's step from its k-point to the true top, and the gap of 2.2 eV is HSE06's by our DFT code. These values leave out spin–orbit coupling, which hardly changes the ground state's gap.", "As the Fermi level rises through the gap, the defect's charge goes from +2 to +1, then 0, then −2. (+2/+1) lies 0.80 eV above the valence-band top and 1.41 eV below the conduction-band bottom. (+1/0) lies 0.86 eV above the valence-band top and 1.34 eV below the conduction-band bottom. (0/−2) lies 2.00 eV above the valence-band top and 0.20 eV below the conduction-band bottom. It takes more than one electron at once, but there the charge −1 lies 0.02 eV higher, so near that a negative U isn't shown.", "Counting from the valence-band top, the study from r²SCAN's energies, in the same gap, has (+2/+1) at 0.68 eV; (+1/0) at 0.79 eV; (0/−2) at 1.94 eV.", "At a charge of +2, its 3 nearest Sn (at first 2.08 Å away) move about 0.4 Å outwards. At a charge of +1, with one unpaired electron and 61% of the atoms' spin on three Sn, its 3 nearest Sn (at first 2.08 Å away) move by up to 0.2 Å inwards. At a charge of 0, its 3 nearest Sn (at first 2.08 Å away) move by up to 0.3 Å inwards. At a charge of −2, one Sn atom nearby moves 1.3 Å towards the site, and then has 1 O at 2.23 Å.", "That near the conduction-band bottom, and at so high a charge, (0/−2) may not lie in the gap at all, given the error of the correction for the cell's size.", "The charge +1 is stable by only 0.03 eV, which is within this method's error, so it may not be stable at all.", "The remaining notes are on the crystal's structure and ground state.", "Another structure of this formula, a measured one (COD 9010609) in space group P6_3mc, lies 9 meV per atom below the crystal."]}, "run_times": {"this_property": ["Our DFT code, r²SCAN single point (15 atoms, 4×4×4 k-mesh): 11 s on 4 vCPUs (AMD EPYC).", "Our DFT code, HSE06 single point (15 atoms, 4×4×4 k-mesh): 22 s on 16 vCPUs (AMD EPYC).", "Our DFT code, r²SCAN single point with band energies (15 atoms, 4×4×4 k-mesh, bands at 4 k-points): 11 s on 4 vCPUs (AMD EPYC).", "Our DFT code, r²SCAN DFPT Γ-point phonons, permittivity and Born charges with their ground state (15 atoms, 4×4×4 k-mesh, further k-points of its own for the field's response): 47 s on 16 vCPUs (AMD EPYC).", "pydefect, finite-size charge corrections, 19 runs: 2 s each on 4 vCPUs, summing to 38 s.", "Its runs, timed or not, include those on the perfect crystal, and the semilocal search for the defect's structures."]}}